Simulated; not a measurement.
{"formula": "Hg5O4Cl2", "space_group": "Ibam", "property": "surface energy and band edges", "of": {"face": "(1 3 0)", "termination": "Cl, with HgO2 at 0.16 Å beneath it as cut"}, "method": {"name": "r²SCAN on a slab, with HSE06 for the band edges that are marked so", "program": "dft", "known_error": "In our tests on ten faces, ionisation energies were on average 0.4 eV off in HSE06 and 0.8 in r²SCAN, and up to 1.1 and 1.7 too low (MgO), and seven faces' affinities 0.3 and 0.4 eV off on average, and up to 0.9 and 1.2; the surface energy is untested."}, "notes": ["The cut breaks 7.8 Hg–Cl (2.95 to 3.00 Å) and 3.1 Hg–O (2.28 Å) bonds per nm², besides 3.1 Hg–O (2.77 Å) contacts, for the two new faces together.", "The slab is bare and stoichiometric. A learned potential (PET-OMat) chose its cut and starting positions, from which r²SCAN relaxed it, with its middle held. A reconstruction may have been missed.", "The values leave out spin–orbit coupling."], "structure": {"cell": {"a": 6.153, "b": 11.782, "c": 11.668}, "sites": [["Hg", "4a", 0, 0, 0.25], ["Hg", "8g", 0, 0.3431, 0.25], ["Hg", "8j", 0.2135, 0.1418, 0], ["O", "16k", 0.2003, 0.1458, 0.1767], ["Cl", "8j", 0.2307, 0.3933, 0]], "relaxed_in": "r²SCAN", "starting_structure": "a measured one from the Crystallography Open Database", "slab": {"atoms": 132, "thickness_A": 19.9, "surface_cell": {"a": 11.67, "b": 12.41, "gamma": 62.0}}}, "values": {"surface_energy_J_per_m2": 0.34, "ionisation_energy_eV": 6.55, "electron_affinity_eV": 5.96, "ionisation_energy_hse06_eV": 7.06, "electron_affinity_hse06_eV": 5.64, "gap_at_face_eV": 0.59, "tensile_surface_stress_averaged_over_directions_N_per_m": 0.6, "outer_atoms_move_out_from_slab_middle_A": {"Cl": -0.21}}, "ground_state": {"method": "r²SCAN", "program": "dft", "energy_above_hull_meV_per_atom": 0, "magnetic_order": "none"}, "notes_on_the_results": {"notes": ["Another cut of this face gives 0.33 J/m².", "The remaining notes are on the crystal's structure and ground state.", "At its size, the gap in r²SCAN is typically 20 to 40% too narrow, by our tests, and can be under half the real one."]}, "run_times": {"this_property": ["The learned potential PET-OMat, first guess at the structure, which DFT may not use (22 atoms): 15 s on 4 vCPUs (AMD EPYC).", "The learned potential PET-OMat, screening and relaxations of candidate slabs, 3 runs (at most 128 atoms): from 2.9 min (1 face) to 8.1 min (12 faces) on 16 vCPUs (AMD EPYC), summing to 15 min.", "r²SCAN relaxation in a fixed cell, 10 runs (cell with vacuum): from 39 s (66 atoms, 8 k-points, 5 steps) to 3.5 min (132 atoms, 4 k-points, 6 steps) on 16 vCPUs (Intel Xeon), summing to 17 min.", "r²SCAN single point, 15 runs: from 21 s (44 atoms, 6 k-points, cell with vacuum) to 4.8 min (132 atoms, 9 k-points, cell with vacuum) on 16 vCPUs, summing to 19 min.", "r²SCAN single point, 3 runs: from 48 s (44 atoms, 6 k-points, cell with vacuum) to 58 s (22 atoms, 99 k-points) on 4 vCPUs (Intel Xeon), summing to 2.7 min.", "r²SCAN single point with band energies, 5 runs (cell with vacuum): from 88 s (66 atoms, 15 k-points, bands at 14 k-points) to 5.0 min (132 atoms, 9 k-points, bands at 10 k-points) on 16 vCPUs, summing to 14 min.", "r²SCAN single point with band energies (22 atoms, 45 k-points, bands at 1 k-point): 27 s on 4 vCPUs (Intel Xeon).", "HSE06 single point with band energies (22 atoms, 45 k-points, bands at 2 k-points): 60 s on 16 vCPUs (Intel Xeon).", "HSE06 single point, 5 runs (cell with vacuum): from 1.8 min (44 atoms, 4 k-points) to 9.2 min (88 atoms, 4 k-points) on 16 vCPUs (Intel Xeon), summing to 24 min.", "Together these used 24 vCPU-hours.", "These runs were for 5 cuts of its faces together."]}}